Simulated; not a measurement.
{"formula": "Ag2Cr2RhS6", "space_group": "C2/m", "property": "magnetic ground state among collinear orders", "method": {"name": "r²SCAN", "program": "dft", "known_error": "On metals of V to Ni other than oxides and halides in our tests, it told rightly whether a magnet has a net moment or is an antiferromagnet in 82 of 96, made strong magnets' net moments 14% too large on average, and gave moments to 13 of 22 that have no magnetic order. Its competing phases and elements may have used one too. Put on one zero, their energies agreed within 0.13 meV per atom in nine of ten, but about one magnetic run in fifty ended in another state."}, "notes": ["The moments are spins alone, and a site's is that within a sphere whose radius is about 0.4 of its atom's shortest bond.", "A label such as S1 counts that element's sites, in the structure's order.", "The polarisation is averaged over about 0.1 eV.", "In our tests r²SCAN made most magnetic metals' net moments too large, a few by over half. A weak moment can be several times too large, and even a large one may not be real."], "caution": "Some of these results are doubtful; see the notes after them.", "structure": {"cell": {"a": 6.046, "b": 10.164, "c": 7.361, "beta": 101.45}, "sites": [["Ag", "4g", 0, 0.1587, 0], ["Cr", "4h", 0, 0.3487, 0.5], ["Rh", "2c", 0, 0, 0.5], ["S", "4i", 0.368, 0, 0.6929], ["S", "8j", 0.1239, 0.1685, 0.3249]], "relaxed_in": "r²SCAN", "starting_structure": "a calculated one from the Alexandria database"}, "values": {"magnetic_order": "ferromagnetic", "kind_of_order_is_decided_in_this_method": false, "net_moment_μB_per_formula_unit": 5.0, "magnetisation_T": 0.26, "site_moments_μB": {"Cr": 2.55, "S1": -0.13, "S2": -0.08}, "spin_polarisation_at_fermi_level_percent": 96, "whole_band_gap_of_the_insulating_spin_eV": 1.66, "list_of_orders": [{"order": "parallel spins", "energy_meV_per_magnetic_atom": 0}, {"order": "spins opposed in none of the Cr–Cr pairs at 3.08 Å, none at 3.63 Å and all at 7.36 Å", "energy_meV_per_magnetic_atom": 2.2}, {"order": "spins opposed in none of the Cr–Cr pairs at 3.08 Å, half at 3.63 Å and none at 7.36 Å", "energy_meV_per_magnetic_atom": 4.8}, {"order": "spins opposed in none of the Cr–Cr pairs at 3.08 Å, half at 3.63 Å and all at 7.36 Å", "energy_meV_per_magnetic_atom": 5.0}, {"order": "spins opposed in all of the Cr–Cr pairs at 3.08 Å, none at 3.63 Å and none at 7.36 Å", "energy_meV_per_magnetic_atom": 48}]}, "ground_state": {"method": "r²SCAN", "program": "dft", "energy_above_hull_meV_per_atom": 68}, "notes_on_the_results": {"notes": ["By their coarse meshes of k-points, the list's energies can be several meV off.", "The magnetic order is undecided, since the lowest states are too close to rank with confidence. One of them has opposed spins and no net moment, and the values are for another.", "This is the lowest state found from 14 collinear starts. The list's distances and energies, per Cr, are from rougher runs with fewer k-points, on the structure relaxed from parallel spins. With the full k-points, and relaxed only where that promised a gain, the best other state lies 2.2 meV per Cr higher. The list leaves out further states, from +25 up.", "It is a half-metal, with its gap in the minority spin.", "The ground state's bands, in r²SCAN, touch or overlap only slightly, and that functional can close a real gap."]}}